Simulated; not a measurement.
{"step": "Rh(C2H5)(CO)2* → Rh(C2H4)(CO)2* + H*", "face": "Rh(111)", "about": "Part of a network of reactions for the thermal atomic layer deposition of Rh on itself. The slab was cut from the crystal at rev-vdW-DF2's lattice (a = 3.811 Å), and is 6.6 Å thick, with its lowest 50% of atoms held. In rev-vdW-DF2's tests of this slab with Cl, CO and an adatom, a finer k-mesh than the energies' moved an energy of adsorption by up to 0.01 eV (0.6%), a wider cell (where the site was the same) by 0.04 eV (2.1%), and more held layers by 0.06 eV (3.0%), where the percentages are of those energies' mean size. The clean slab has no moment in rev-vdW-DF2, but r²SCAN+rVV10 has a magnetic state that is 3 meV an atom lower, which isn't used.", "method": "Plane-wave PAW DFT in our DFT code. rev-vdW-DF2 made the structures and vibrations, from starts that learned potentials proposed, and r²SCAN+rVV10, optB88-vdW and RPBE are single points on those structures. optB88-vdW is close kin to rev-vdW-DF2, so their agreement shows little, and RPBE has no dispersion, so it binds large fragments too weakly. A star marks what is adsorbed. Each fragment is alone in its cell on a clean face, where a film that grows is crowded and rough. Energies are electronic, with no zero-point energy unless they say so. The slab is Rh64, with its lowest 32 atoms held, in a cell of 1.01 nm² by 25 Å, with a dipole correction. Its k-mesh is 2×2 shifted for structures and 3×3 shifted for energies, which are extrapolated from a Gaussian smearing of 0.2 eV. Each energy had a search for lower electronic states. rev-vdW-DF2's also tested for a magnet, and the other methods have spin only where it found one. Wavenumbers are with the slab held still, so by the reduced mass the stretch of a bond to one of its atoms is too low, by up to about half where that atom is much the lighter. Reactants and products are each at their lowest found, and apart, from runs that aren't among those timed here. Atoms count as bonded within 1.22 times the sum of their covalent radii plus 0.1 Å, and hollows of different stacking aren't told apart.", "search": "The learned potential PET-MAD began 18 scans and 40 guesses with the bonds half made, and refined the lowest, which it also tried at 24 other places. Another learned potential climbed from 32 copies of the lowest tops. DFT tried 4 of the lowest paths, and a lower one may exist. Moves between sites and conformers are taken to be faster than the step. One calculator jumped between all these structures, which is the likely cause of any warning on its trajectory's energy.", "known_errors": ["Against 15 barriers of small molecules on Ru, Rh, Ir and NiAl, derived from measurements (three are those of functionals that match molecular beams, one of them RPBE), the mean absolute error was 0.41 eV (46% of the mean size) in rev-vdW-DF2, 0.50 (55%) in r²SCAN+rVV10, 0.35 (39%) in optB88-vdW and 0.16 (18%) in RPBE. On average rev-vdW-DF2 put the 7 from the gas 0.56 eV (77%) too low, the 5 splittings on the surface 0.29 eV (31%) too low and the 3 recombinations 0.28 eV (22%) too high. In rev-vdW-DF2, 29 differences between them of over 0.2 eV (0.87 on average) were 58% off, and 86% had the right sign. So rev-vdW-DF2 missed our pass mark (0.2 eV and 25%, with differences under 50% off and 85% right in sign). RPBE met it. Trends between faces are barely tested. No measured case had a halogen, a precursor or a large ligand, or was on Mo or a silicide.", "In all 26 whole reactions that were checked against tabulated enthalpies (of metal halides, carbonyls and RuO₄), all four methods put the way from the gaseous precursor to the film too far uphill, by a mean 1.6 to 1.9 eV a molecule (47% to 57% of the mean size). Their spread doesn't show this error, and how it's shared among the steps is unknown.", "A random 162 steps were searched again on PET-MAD alone, about three times as hard and from another seed. In rev-vdW-DF2 its top was over 0.1 eV lower (about 14% of a typical barrier) in 24, and that much higher in 11. Only 10 of the lower ones were converged saddles that lead to the products, and those were at most 0.5 eV lower.", "As a test of the program alone, VASP made r²SCAN+rVV10 single points on the same structures for 1099 steps of smaller fragments without spin. Its barriers differed from our DFT code's by a mean 0.004 eV (0.6% of their mean size), and by at most 0.03."], "outcome": "The top is a saddle that was converged on DFT's forces, with a negative curvature along its mode. DFT relaxations from its two sides gave the structures before and after it. Those could stop at 0.05 eV/Å, so either may be a shelf and no true minimum.", "top_above_the_reactants_eV": {"rev-vdW-DF2": 0.4, "r²SCAN+rVV10": 0.46, "optB88-vdW": 0.37, "RPBE": 0.3, "range": "0.16 eV, 42% of their mean size (0.09 eV without RPBE)"}, "reaction_energy_eV": {"rev-vdW-DF2": -0.42, "r²SCAN+rVV10": -0.45, "optB88-vdW": -0.39, "RPBE": -0.38, "range": "0.07 eV, 17% of their mean size (0.06 eV without RPBE)", "signs": "agree"}, "rates": {"about": "By transition-state theory, at kT/h over the highest in free energy of the top and the two sides, with no tunnelling, diffusion or count of equivalent paths. Where two fragments meet, a constant is per site, and is to be multiplied by both coverages. The adsorbate's atoms vibrate harmonically on a rigid slab, with imaginary modes and those under 50 cm⁻¹ raised to that, which understates the entropy of what is loosely bound.", "°C": [200, 300, 400], "forward": {"rev-vdW-DF2_zero_point_change_to_the_top_eV": -0.1, "rev-vdW-DF2_prefactor_over_the_top_at_300_°C_per_s": "2.9e+13", "log10_rate_constant_per_s": {"rev-vdW-DF2": [10.1, 10.8, 11.3], "r²SCAN+rVV10": [9.5, 10.3, 10.8], "optB88-vdW": [10.5, 11.1, 11.5], "RPBE": [11.2, 11.7, 12.0], "range": [1.7, 1.4, 1.2], "range_without_RPBE": [1.0, 0.8, 0.7]}}, "backward": {"rev-vdW-DF2_zero_point_change_to_the_top_eV": 0.0, "rev-vdW-DF2_prefactor_over_the_top_at_300_°C_per_s": "4.8e+13", "log10_rate_constant_per_s": {"rev-vdW-DF2": [4.8, 6.4, 7.6], "r²SCAN+rVV10": [3.8, 5.6, 6.9], "optB88-vdW": [5.4, 6.9, 8.0], "RPBE": [6.4, 7.7, 8.7], "range": [2.6, 2.1, 1.8], "range_without_RPBE": [1.6, 1.3, 1.1]}}}, "in_rev-vdW-DF2": {"apart": {"Rh(C2H5)(CO)2*": "Rh to 3 Rh; C to 1 Rh; C to 3 Rh", "Rh(C2H4)(CO)2*": "Rh to 3 Rh; C to 1 Rh; C to 3 Rh", "H*": "H to 3 Rh"}, "along_the_path": {"before": {"eV_against_the_top_on_the_structures_mesh": -0.25, "parting_C5–H7_Å": 1.19, "bonded": "Rh to 3 Rh; C to 1 Rh (×2)"}, "top": {"eV_against_the_top_on_the_structures_mesh": 0.0, "parting_C5–H7_Å": 1.67, "bonded": "Rh to 3 Rh; C to 1 Rh (×2)"}, "after": {"eV_against_the_top_on_the_structures_mesh": -0.48, "parting_C5–H7_Å": 2.63, "bonded": "Rh to 3 Rh; H to 1 Rh; C to 1 Rh (×2)"}}, "at_the_top": {"bonds_to_the_slab_Å": {"Rh1–Rh(s)": [2.51, 2.71, 2.75], "C9–Rh(s)": [1.89], "C11–Rh(s)": [1.92]}, "own_bonds_Å": {"Rh1–C2": 2.14, "Rh1–C5": 2.21, "C2–C5": 1.42, "Rh1–H7": 1.6, "Rh1–C9": 2.25, "C9–O10": 1.17, "Rh1–C11": 2.11, "C11–O12": 1.18}, "bader_charge_e": -0.13, "bader_charges_e": {"Rh1": 0.31, "C2": -0.11, "C5": -0.07, "C9": 0.85, "O10": -1.1, "C11": 0.85, "O12": -1.09}, "work_function_eV": {"clean": 5.43, "with_it": 4.91}, "d_band_centre_of_the_bonded_atoms_when_clean_eV": -1.77, "largest_move_of_a_slab_atom_Å": 0.23, "wavenumbers_cm-1": "517i 46 59 64 74 98 122 140 167 171 213 280 351 388 395 421 425 431 459 516 705 808 934 979 1080 1193 1200 1409 1467 1828 1857 1951 3003 3015 3089 3108", "structure_Å": "Rh1 0.00 0.00 2.19; C2 1.60 0.56 3.49; H3 2.42 0.95 2.87; H4 1.22 1.25 4.25; C5 1.45 -0.84 3.64; H6 1.00 -1.23 4.56; H7 0.15 -1.48 2.80; H8 2.16 -1.51 3.15; C9 -0.49 2.19 2.09; O10 -0.72 2.81 3.05; C11 -2.03 -0.55 2.07; O12 -2.73 -0.67 3.02; Rh(s) -1.74 -0.51 0.18; Rh(s) -0.35 1.88 0.23; Rh(s) 1.06 -0.52 -0.03"}}, "notes": ["Past the top further bonds part, to give RhH(C2H4)(CO)* + CO*, so the path doesn't end at the equation's products, and any backward rate follows only from detailed balance."], "doubts": ["Some of these results are doubtful; see the notes after them."], "notes_on_the_results": {"doubts": ["Rh(C2H5)(CO)2* has a ligand that touches its Rh only by another atom than the usual C, which is 2.68 Å away.", "Rh(C2H4)(CO)2* has a ligand that touches its Rh only by another atom than the usual C, which is 2.64 Å away."]}, "run_times": ["a search for a fragment's poses with the learned potential PET-MAD (76 atoms): 1,103 s on 16 vCPUs (Intel Xeon).", "a search for a step's saddles with the learned potential PET-MAD (76 atoms): 509 s on 16 vCPUs (Intel Xeon).", "rev-vdW-DF2 search for a saddle and its ends in our DFT code, with the learned potential PET-MAD choosing the steps, 2 runs (76 atoms): 674 to 1,353 s each on 16 vCPUs (AMD EPYC, Intel Xeon).", "rev-vdW-DF2 relaxation of a slab in our DFT code (64 atoms): 27 s on 16 vCPUs (AMD EPYC).", "rev-vdW-DF2 single point on a slab in our DFT code, with a search for lower electronic states, 3 runs (64 to 76 atoms): 18 to 288 s each on 16 vCPUs (AMD EPYC).", "r²SCAN+rVV10 single point on a slab in our DFT code, with a search for lower electronic states, 2 runs (64 to 76 atoms): 101 to 211 s each on 16 vCPUs (AMD EPYC).", "optB88-vdW single point on a slab in our DFT code, with a search for lower electronic states, 2 runs (64 to 76 atoms): 40 to 86 s each on 16 vCPUs (AMD EPYC).", "RPBE single point on a slab in our DFT code, with a search for lower electronic states, 2 runs (64 to 76 atoms): 29 to 60 s each on 16 vCPUs (AMD EPYC).", "searches for saddles and their ends with a learned potential, and not DFT (76 atoms): 23 s on one shared H100.", "rev-vdW-DF2 force constants of an adsorbate by finite differences in our DFT code, 2 runs (76 atoms): 726 to 1,238 s each on 16 vCPUs (Intel Xeon)."]}